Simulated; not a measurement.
{"formula": "FeAlCrO4", "space_group": "C2/c", "property": "dielectric response", "method": {"name": "r²SCAN+U (U = 2.5 eV on Fe and 1 eV on Cr) finite displacements for the vibrations and the Born charges, by forces and Berry phases, and HSE06 perturbation theory for the electronic permittivity, at 0 K, in its magnetic order", "program": "dft", "known_error": "In our tests of this method on magnetic insulators in which HSE06 gave a value, most of them with a U, the electronic permittivity was typically 5% from the measured one (12 crystals, whose mean errors reached 10%), and the static one typically 7% (15, many measured at room temperature, whose mean errors reached 21%)."}, "notes": ["Perturbation theory here doesn't take r²SCAN with spin, so the electronic permittivity is HSE06's, on the same structure.", "The indices and the reflectance, at normal incidence, hold well below the gap and above the vibrations, and the polarisability is by Clausius and Mossotti's relation. A single permittivity is a mean over directions, and the single index and the reflectance follow from the mean electronic permittivity. The principal indices are listed lowest first, and the birefringence is their spread.", "Tensors have x along a and y in the plane of a and b, and a Born tensor is that of the atom at its site's listed position, with a row for each direction of the field. An element's sites are numbered in the structure's order.", "The listed frequencies are harmonic, at Γ and transverse, with each degenerate set given once. Stability away from Γ wasn't calculated.", "The remaining notes are on the crystal's structure and ground state.", "In our tests on oxides, the gap in r²SCAN with a U missed measured ones by 0.5 eV on average, and was about as often too wide as too narrow.", "r²SCAN+U can choose the wrong magnetic order, or give one to a crystal that really has none.", "With a U, an order of the d orbitals can distort a crystal far more than it really does."], "structure": {"cell": {"a": 8.212, "b": 8.219, "c": 5.785, "beta": 133.56}, "sites": [["Fe", "4e", 0, 0.3827, 0.25], ["Al", "4a", 0, 0, 0], ["Cr", "4c", 0.25, 0.25, 0], ["O", "8f", 0.004, 0.2309, 0.5265], ["O", "8f", 0.2136, 0.008, 0.9598]], "relaxed_in": "r²SCAN+U (U = 2.5 eV on Fe and 1 eV on Cr)", "starting_structure": "a calculated one from the Materials Project"}, "values": {"static_permittivity": 12.9, "electronic_permittivity": 4.09, "ionic_permittivity": 8.79, "refractive_index": 2.02, "principal_refractive_indices": [1.96, 2.038, 2.066], "birefringence": 0.106, "reflectance_below_the_gap": 0.114, "electronic_polarisability_Å3_per_formula_unit": 8.57, "static_permittivity_tensor": [[14.2, 0, 0.94], [0, 15.4, 0], [0.94, 0, 9.04]], "electronic_permittivity_tensor": [[4.23, 0, 0.12], [0, 4.15, 0], [0.12, 0, 3.88]], "born_charges_e": [{"site": "Fe", "mean": 2.58, "tensor": [[2.73, 0, 0.05], [0, 2.87, 0], [-0.12, 0, 2.15]]}, {"site": "Al", "mean": 3.06, "tensor": [[3.1, 0.4, -0.01], [0.44, 3.11, -0.5], [-0.13, -0.48, 2.98]]}, {"site": "Cr", "mean": 3.03, "tensor": [[3.18, 0.26, 0.66], [0.15, 2.96, 0.25], [0.66, 0.41, 2.96]]}, {"site": "O1", "mean": -2.2, "tensor": [[-2.42, -0.1, -0.07], [-0.12, -1.96, 0.09], [-0.06, 0.08, -2.21]]}, {"site": "O2", "mean": -2.14, "tensor": [[-2.08, 0.15, -0.29], [0.19, -2.51, 0.18], [-0.15, 0.04, -1.83]]}], "infrared_active_frequencies_cm-1": [153, 165, 210, 217, 226, 239, 342, 354, 421, 427, 440, 445, 450, 460, 490, 492, 500, 535, 547, 585, 595, 595, 627, 705], "permittivity_that_each_adds": [2.01, 1.39, 0.05, 0.0, 0.07, 0.01, 0.0, 0.0, 0.67, 1.16, 0.46, 0.03, 0.19, 0.32, 0.75, 0.44, 0.52, 0.0, 0.01, 0.04, 0.28, 0.25, 0.15, 0.0], "other_optical_frequencies_cm-1": [158, 174, 207, 347, 375, 402, 423, 459, 474, 479, 523, 615, 623, 624, 727], "highest_polar_longitudinal_frequency_cm-1": 766}, "ground_state": {"method": "r²SCAN+U", "program": "dft", "energy_above_hull_meV_per_atom": 0, "magnetic_order": "ferrimagnetic"}, "notes_on_the_results": {"notes": ["Of the 8.79 that the ions add to the mean permittivity, 2.01 comes from the vibration at 153 cm⁻¹ (kinetic energy 63% Fe, 19% O and 12% Cr), 1.39 from that at 165 cm⁻¹ (61% Fe, 18% O and 15% Cr) and 1.16 from that at 427 cm⁻¹ (42% Cr, 35% O and 18% Al). The polar vibrations' mean frequency, weighted by what each adds and taken over inverse squares, is 232 cm⁻¹.", "The lowest optical vibration's kinetic energy is 63% Fe, 19% O and 12% Cr, and the highest one's 100% O.", "The structure's symmetry forbids piezoelectricity.", "For comparison, the crystal was relaxed again and calculated wholly in PBEsol, with a U of 2.8 eV on Cr and 3.5 eV on Fe. Its volume there is 0.3% smaller. Its gap on the k-mesh is then 1.83 eV. That gives a mean electronic permittivity of 4.80 and a static one of 12.8, with the lowest vibration at 163 cm⁻¹. That relaxation, and any run in PBEsol with phonons or Berry phases, count in this record's times, but not in its values.", "The remaining notes are on the crystal's structure and ground state.", "The crystal's relaxation began in space group Imma with 14 atoms in the primitive cell, and didn't keep that symmetry."]}, "run_times": {"this_property": ["r²SCAN+U finite-difference Γ-point phonons with their ground state (14 atoms, 5×5×5 k-mesh, spin-polarised): 9.2 min on 16 vCPUs (Intel Xeon).", "r²SCAN+U single point with Berry-phase polarisation (14 atoms, 5×5×5 k-mesh, spin-polarised): 21 s on 4 vCPUs (Intel Xeon).", "r²SCAN+U single point with Berry-phase polarisation, 21 runs (14 atoms, 5×5×5 k-mesh, spin-polarised): 16 to 43 s each on 16 vCPUs (Intel Xeon), summing to 10 min.", "HSE06 single point (14 atoms, 3×3×3 k-mesh, spin-polarised): 77 s on 16 vCPUs (Intel Xeon).", "HSE06 DFPT permittivity and Born charges with their ground state (14 atoms, 3×3×3 k-mesh, further k-points of its own for the field's response, spin-polarised): 12 min on 16 vCPUs (Intel Xeon).", "PBEsol+U single point, 4 runs (14 atoms, spin-polarised): from 13 s (48 k-points, light settings) to 22 s (4×4×4 k-mesh) on 4 vCPUs (Intel Xeon), summing to 65 s.", "PBEsol+U search for the lowest filling of the orbitals, 2 runs (14 atoms, 16 k-points, spin-polarised, light settings): 14 to 48 s each on 4 vCPUs (Intel Xeon).", "PBEsol+U relaxation, 2 runs (14 atoms, spin-polarised): 13 s (4×4×4 k-mesh, 6 steps) and 21 s (300 k-points, 2 steps) on 16 vCPUs (Intel Xeon).", "PBEsol+U single point with band energies, 3 runs (14 atoms, 300 k-points, spin-polarised): from 11 s (bands at 15 k-points) to 18 s (bands at 135 k-points) on 16 vCPUs (Intel Xeon), summing to 41 s.", "PBEsol+U DFPT Γ-point phonons, permittivity and Born charges with their ground state (14 atoms, 5×5×5 k-mesh, further k-points of its own for the field's response, spin-polarised): 3.9 min on 16 vCPUs (Intel Xeon).", "Together these used 10 vCPU-hours."]}}